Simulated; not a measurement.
{"property": "adsorption energy", "adsorbate": "BMe3", "adsorbate_name": "trimethylborane", "adsorbate_formula": "C3H9B", "surface": "a free monolayer of MoS₂", "series": ["Adsorption of compounds of B on a free monolayer of MoS₂, changing the ligands", "Adsorption of the compounds MMe3 on a free monolayer of MoS₂, changing the central atom M"], "definition": "The energy of the slab with one adsorbate, less those of the relaxed clean slab and the free adsorbate, so that a negative one means binding. It has no zero-point, thermal or spin–orbit term.", "method": "Plane-wave PAW DFT, with a dipole correction and Gaussian smearing of 0.01 eV, extrapolated to none. r²SCAN+rVV10 relaxed the slabs at a cutoff of 570 eV with a shifted 2×2 mesh. rev-vdW-DF2, RPBE-D3, HSE06-D3 and ωB97M-V are self-consistent single points on those structures, at 510 eV (570 for ωB97M-V). D3 is the dftd3 library's, with zero damping for RPBE and Becke–Johnson damping for HSE06. The free adsorbate is in a box, at Γ, relaxed from a conformer that the learned potential OrbMol chose. The DFT code's cutoffs are the middle of a smooth edge, and its single points have its search for lower electronic states. The slab's runs have no spin, and that with the adsorbate was tested for a magnetic state.", "slab": "The sheet has the bulk crystal's lattice, and one atom is held so that it can't drift. Its cell has 32 S and 16 Mo, and one adsorbate on one side, which is 0.72 per nm².", "search": "The learned potential PET-MAD with D3 and another learned potential proposed poses from 240 starts and 48 further moves. DFT took a few steps in 10 trials, and went on to relax 4. The search was for the whole molecule, and didn't look for its reactions, whose products may lie much lower. Starts were put in contact, so a barrier may lie between the gas and a structure here.", "known_errors": "Against 9 measured energies of hydrocarbons, N₂ and CO on graphite or graphene, r²SCAN+rVV10 passed our check. It missed them by 0.01 eV on average (3% of their mean), and changes between like cases by 0.02 eV (7%). The other methods' errors in the energies were 6% in rev-vdW-DF2 and 6% in RPBE-D3. None of those adsorbates had B, so this case counts as unchecked. In 76 adsorptions of molecules on silicon and, less often, its oxide and nitride, mostly weak ones, the mean differences from our values corrected to CCSD(T) were 8% (0.05 eV) for r²SCAN+rVV10, 10% for rev-vdW-DF2, 12% for ωB97M-V, 15% for RPBE-D3 and 17% for HSE06-D3. In 70 random cases, two searches that were at least as thorough as this one differed by over 0.05 eV in five (by up to 1.2 eV, or about 50%), and in a sixth only one of them found a minimum with the molecule whole. So a lower structure is missed in a few per cent or more. In 25 cases, 1.3 to 2 times the area moved the energy by 0.02 eV on average (1%), and 0.19 at most. In 27 cases on nine crystalline faces, a slab half as thick again moved it by 0.01 eV on average (1%) and 0.08 at most, but on rutile TiO₂(110) the thickness moved it by up to 0.3 eV (12%).", "adsorption_energy_eV": {"r²SCAN+rVV10": -0.36, "rev-vdW-DF2": -0.36, "RPBE-D3": -0.4, "HSE06-D3": -0.51, "ωB97M-V": -0.45}, "agreement": "The 5 functionals agree on the sign. They span 0.15 eV, or 42% of r²SCAN+rVV10's value.", "in_r²SCAN+rVV10": {"geometry": {"about": "A bond here is a distance within 0.4 Å of the sum of two covalent radii, or 0.3 Å with H.", "binding": "No atom of it is within bonding distance of the surface, and it has no ordinary hydrogen bond.", "pair_that_comes_nearest_to_a_bond_ang": {"adsorbate B to surface S": 3.18}, "height_of_its_lowest_B_over_the_outermost_S_ang": 3.18, "largest_move_in_the_slab_but_for_H_ang": {"S": 0.01}, "shortest_distance_to_its_periodic_images_ang": 8.87}, "parts_of_the_energy_eV": {"straining_the_slab": 0.0, "straining_the_adsorbate": 0.02, "joining_the_two_in_those_shapes": -0.38}, "rVV10's_term_within_the_whole_eV": -0.28, "bader_charges_e": {"net_on_the_adsorbate's_atoms": -0.01}, "dipole_of_the_free_adsorbate_debye": 0.04, "shift_of_the_vacuum_level_on_adsorption_eV": -0.08, "structure": {"about": "In Å, from the slab's nearest atom, with z along the outward normal.", "cell_ang": [[12.693, 0.0, 0.0], [-6.346, 10.992, 0.0], [0.0, 0.0, 24.0]], "adsorbate": ["B -3.17 0.00 3.18", "C -4.05 1.30 3.25", "H -3.53 2.22 2.96", "H -4.34 1.42 4.31", "H -4.99 1.22 2.70", "C -3.86 -1.41 3.25", "H -4.91 -1.43 2.97", "H -3.32 -2.18 2.70", "H -3.82 -1.73 4.31", "C -1.61 0.11 3.25", "H -1.07 -0.80 2.97", "H -1.35 0.31 4.31", "H -1.20 0.96 2.70"], "nearest_atoms_of_the_slab": ["S 0.00 0.00 0.00", "S -4.77 2.75 0.00", "S -4.77 -2.75 0.00", "S -3.18 0.00 0.00", "S -1.59 -2.75 0.01", "S -1.59 2.75 0.01", "S -6.35 0.00 0.01", "Mo -3.18 -1.83 -1.55", "Mo -1.59 0.92 -1.55", "Mo -4.77 0.92 -1.55"]}}, "orbital_levels_from_the_vacuum_eV": {"about": "A thin slab's edges differ from a thick crystal's, and may be those of either face. An empty level within 1.2 eV of the vacuum is left out.", "r²SCAN+rVV10": {"clean_slab_over_the_whole_zone": {"highest_filled": -6.16, "lowest_empty": -4.4}, "free_adsorbate": {"highest_filled": -7.38}, "clean_slab_on_the_mesh": {"highest_filled": -6.19, "lowest_empty": -4.34}, "with_the_adsorbate_on_the_mesh": {"highest_filled": -6.1, "lowest_empty": -4.26, "shares_of_those_on_the_adsorbate": [0.01, 0.0]}}, "HSE06": {"clean_slab_over_the_whole_zone": {"highest_filled": -6.38, "lowest_empty": -4.23}, "free_adsorbate": {"highest_filled": -8.11}, "clean_slab_on_the_mesh": {"highest_filled": -6.44, "lowest_empty": -4.16}, "with_the_adsorbate_on_the_mesh": {"highest_filled": -6.37, "lowest_empty": -4.09, "shares_of_those_on_the_adsorbate": [0.0, 0.0]}}}, "runs_below": "They are those on the slab with its adsorbate, and any that ran out of memory. The references' had like inputs, and are left out with their warnings. The first steps were stopped after six on purpose, which the DFT code can call a failure.", "run_times": ["relaxations with a learned potential, and not DFT (61 atoms): 23 s on one shared H100.", "search for poses with the learned potential PET-MAD-S 1.6.0 and D3 (61 atoms): 727 s on 16 vCPUs (AMD EPYC).", "r²SCAN+rVV10 first steps from several poses in the DFT code, 3 runs (61 atoms): 396 to 686 s each on 8 vCPUs (AMD EPYC, Intel Xeon).", "r²SCAN+rVV10 relaxation, 4 runs (61 atoms): 83 to 771 s each on 8 vCPUs (Intel Xeon).", "r²SCAN+rVV10 single point, 2 runs (61 atoms): 669 to 1,344 s each on 8 vCPUs (AMD EPYC, Intel Xeon).", "rev-vdW-DF2 and RPBE single points (61 atoms): 91 s on 8 vCPUs (AMD EPYC).", "HSE06 single point (61 atoms): 810 s on 8 vCPUs (AMD EPYC).", "run in the DFT code that needed more memory: 2,042 s on 8 vCPUs (Intel Xeon).", "ωB97M-V single point (61 atoms): 3,089 s on 16 vCPUs (Intel Xeon)."]}